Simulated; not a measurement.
{"formula": "Sr3Ag2In9", "space_group": "Immm", "property": "optical response and colour of a metal", "method": {"name": "r²SCAN", "program": "dft", "known_error": "In our tests on 21 metals, its reflectance near 633 nm missed the measured one by 4 percentage points in the median, but by 19 to 28 in copper, TiN and AuAl₂, and in an earlier test by 38 in VN."}, "notes": ["The spectrum is that of independent particles, without local fields or spin–orbit coupling. The free electrons' damping isn't calculated, but taken as 0.1 eV. The transitions between bands are smeared by 0.1 eV, and their lifetimes, which would smooth peaks and dips, are left out.", "A reflectance is a flat surface's at normal incidence, and the colour is that of its mirror reflection in daylight. They and ε are means over polarisations. The film is free-standing and has that mean ε, and the sunlight is AM1.5G. The sphere is far smaller than the wavelength, and a value for a range is a mean over photon energy.", "The lowest plasmon is taken as the first energy at which ε₁ rises through zero with an ε₂ under 2, or under 5 if that zero is sharp. The strongest peak of energy loss can lie far higher. Over 8 eV ε₁ often grazes zero, so the plasmon can be many eV wide, and another zero could have counted. Its energy hasn't been tested against measurement."], "values": {"unscreened_plasma_energy_of_free_electrons_eV": 3.26, "least_unscreened_plasma_energy_over_polarisations_eV": 2.51, "polarisation_of_plasmon_and_onset": "along a", "lowest_plasmon_eV": 10.92, "interband_onset_eV": null, "reflectance_percent": {"450 nm": 65, "550 nm": 64, "633 nm": 64, "650 nm": 65}, "permittivity_at_633_nm": {"ε1": -6.7, "ε2": 26}, "interband_ε2": {"0.5 eV": 58, "0.75 eV": 44, "1 eV": 38, "1.25 eV": 45, "1.5 eV": 39, "2 eV": 25, "3 eV": 14, "5 eV": 3.7}, "plasmonic_quality_−ε1/ε2_at_633_nm": 0.26, "colour_CIELAB": {"L*": 84, "a*": 0, "b*": -1, "C*": 1}, "sunlight_absorbed_by_an_opaque_piece_percent": 35, "daylight_through_a_10_nm_film_percent": 17, "width_of_hyperbolic_range_eV": 0.0, "absorption_of_a_small_sphere_in_water_um2_per_um3": {"400 to 700 nm": 13, "700 to 1350 nm": 3.7}, "mean_interband_ε2_from_800_to_2500_nm": 44}, "structure": {"cell": {"a": 4.849, "b": 10.798, "c": 14.137}, "sites": [["Sr", "2a", 0, 0, 0], ["Sr", "4i", 0, 0, 0.3038], ["Ag", "4h", 0, 0.1867, 0.5], ["In", "2d", 0.5, 0, 0.5], ["In", "8l", 0, 0.2832, 0.1402], ["In", "8l", 0, 0.3658, 0.346]], "relaxed_in": "r²SCAN", "starting_structure": "a calculated one from the Alexandria database"}, "ground_state": {"method": "r²SCAN", "program": "dft", "energy_above_hull_meV_per_atom": 2, "magnetic_order": "none"}, "notes_on_the_results": {"notes": ["The free electrons' plasma energy is 3.26 eV (3.9 along a, 2.5 along b and 3.2 along c). The plasmon is given for light polarised along a, where the crystal conducts best. That polarisation's ε₁ first rises through zero at 1.02 eV, but with an ε₂ of 25 that is too damped to count as a plasmon. The lowest zero that is sharp, or has little loss, is the plasmon at 10.92 eV.", "For light polarised along a, the ε₂ of the transitions between bands is already over 1 at 0.3 eV, the lowest energy that is looked at, so no onset is given. A clear window, in which it stays under 1 just above the plasmon, is looked for only where the plasmon lies under 5 eV.", "At 633 nm, by axis, ε is 2.2 + 31i along a, −11 + 22i along b and −11 + 24i along c. Depending on the polarisation, it reflects 60% along a, 66% along b and 67% along c, a contrast of 7 points.", "The absorption of a small sphere of it in water has no strong, clear peak between 0.5 and 5 eV, but rises to 140 μm² per μm³ by 5 eV. The sphere's plasmon needs ε₁ near −3.5 and a small ε₂.", "From 1.23 eV to 2.01 eV, ε₁ is negative for one polarisation and positive for another, and that is the widest of several such stretches. But to count as hyperbolic it has to be larger in size than ε₂ in both, and no such range is 0.05 eV wide. Within that stretch it comes nearest at 1.76 eV, where ε is 6.7 + 26i along a, −15 + 28i along b and −14 + 34i along c."]}, "run_times": {"this_property": ["r²SCAN single point with independent-particle optics (14 atoms, 160 k-points, 80-point k-mesh for the optics, 210 bands, k·p interpolation between the k-points): 2.8 min on 4 vCPUs (AMD EPYC)."]}}